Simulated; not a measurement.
{"formula": "Cu2MnGeTe2S2", "space_group": "C2", "property": "phonon spectrum", "method": {"name": "harmonic phonons by finite displacements in r²SCAN", "program": "The DFT code for the forces and phonopy 4.13 for the dynamical matrices, with our own scripts for the force constants, their interpolation and the sums", "known_error": "In our tests of r²SCAN on magnetic insulators, mostly with a U, the highest optical frequency at Γ, without any longitudinal shift, was typically 1% from the measured one and at worst 35% (17 crystals), and the entropy, which lacks the spins' part, up to 22% too low (4). Those tests had phonopy's usual interpolation, and not this one, which hasn't been tested against measurement. It's least sure for the softest sound waves, which it can make too stiff or too soft, and so for the displacements, above all in layers, chains or molecules."}, "notes": ["The force constants are from frozen waves at 8 distinct wavevectors, on a superlattice that is at least 11 Å across.", "Its magnetic state has less symmetry than its space group, as has any distortion that comes with it, which can split modes, and where it makes two kinds of one named point, the softer is listed.", "The LO–TO splitting is from Born charges and ε∞ found by perturbation theory with PBEsol+U, on the crystal as relaxed in PBEsol+U, with a U of 3.9 eV on Mn, so the longitudinal modes and the highest frequency are less sure than the rest.", "The optical frequencies at Γ are without the shift of the longitudinal modes.", "The sums over the modes are given whether or not the crystal survives to each temperature, and leave out anharmonicity, thermal expansion and the spins' part.", "An instability between the calculated wavevectors could be missed, as could a weak one to a uniform strain.", "The Debye temperature is that of a Debye spectrum with the same mean frequency, and can lie far from the usual one, which rests on the sound waves.", "Wavevectors q are in the reciprocal axes of the conventional cell.", "The values leave out spin–orbit coupling.", "The remaining notes are on the crystal's structure and ground state.", "r²SCAN can choose the wrong magnetic order, or give one to a crystal that really has none."], "caution": "The crystal's structure or ground state is in some doubt; see the notes after the results.", "structure": {"cell": {"a": 12.451, "b": 5.735, "c": 5.756, "beta": 116.05}, "sites": [["Cu", "4c", 0.2496, 0, 0.3016], ["Mn", "2a", 0, 0.5437, 0], ["Ge", "2b", 0, 0.9681, 0.5], ["Te", "4c", 0.1365, 0.237, 0.8784], ["S", "4c", 0.1272, 0.7549, 0.3899]], "relaxed_in": "r²SCAN", "starting_structure": "a calculated one from the Open Quantum Materials Database"}, "values": {"has_imaginary_modes": false, "highest_frequency_cm-1": 336, "optical_frequencies_at_gamma_cm-1": [60, 61, 75, 91, 93, 98, 130, 146, 157, 158, 165, 175, 184, 189, 229, 255, 274, 282, 298, 309, 326], "highest_longitudinal_frequency_at_gamma_cm-1": 336, "frequencies_at_zone_boundary_cm-1": {"q = (1/2, 1/2, 1/2)": [45, 49, 52, 54, 58, 66, 84, 86, 128, 132, 143, 145, 160, 160, 177, 180, 195, 232, 264, 272, 282, 295, 313, 332], "q = (1, 0, 1/2)": [47, 50, 58, 69, 78, 78, 90, 91, 120, 129, 130, 148, 155, 156, 176, 176, 195, 228, 267, 271, 288, 292, 322, 334], "q = (1/2, 1/2, 0)": [47, 56, 61, 65, 70, 80, 90, 104, 108, 127, 129, 153, 156, 163, 167, 178, 196, 228, 266, 273, 283, 296, 321, 331], "q = (1, 0, 0)": [50, 52, 54, 60, 69, 72, 73, 88, 111, 115, 141, 151, 163, 169, 173, 178, 196, 231, 266, 270, 279, 299, 314, 336], "q = (0, 0, 1/2)": [50, 52, 67, 68, 71, 78, 89, 92, 118, 128, 133, 139, 154, 166, 176, 183, 193, 225, 259, 278, 292, 297, 313, 330]}, "dispersion_cm-1": {"(ζ, 0, 0)": {"ζ = 0": [0, 0, 0, 60, 61, 75, 92, 93, 98, 130, 146, 157, 158, 165, 176, 185, 189, 231, 255, 274, 282, 302, 309, 332], "ζ = 1/4*": [18, 18, 30, 60, 61, 74, 90, 92, 96, 130, 145, 156, 159, 166, 175, 183, 191, 231, 257, 273, 282, 301, 310, 332], "ζ = 1/2*": [34, 34, 54, 59, 62, 71, 86, 88, 93, 130, 144, 154, 161, 168, 174, 181, 193, 231, 260, 273, 281, 300, 312, 334], "ζ = 3/4*": [45, 46, 56, 59, 68, 71, 79, 89, 96, 126, 142, 152, 162, 169, 172, 179, 195, 231, 264, 271, 279, 299, 314, 335], "ζ = 1": [50, 52, 54, 60, 69, 72, 73, 88, 111, 115, 141, 151, 163, 169, 173, 178, 196, 231, 266, 270, 279, 299, 314, 336]}, "(0, ζ, 0)": {"ζ = 0": [0, 0, 0, 60, 61, 75, 91, 94, 98, 130, 146, 157, 159, 169, 175, 184, 190, 229, 255, 279, 285, 298, 318, 326], "ζ = 1/4*": [33, 36, 54, 60, 68, 74, 87, 91, 103, 129, 141, 156, 158, 166, 173, 181, 192, 229, 259, 277, 284, 297, 320, 327], "ζ = 1/2*": [50, 56, 60, 61, 73, 84, 85, 104, 107, 126, 131, 153, 155, 163, 167, 179, 196, 228, 266, 272, 283, 297, 322, 329], "ζ = 3/4*": [50, 57, 60, 63, 66, 77, 79, 96, 116, 119, 137, 151, 161, 166, 167, 178, 196, 229, 268, 270, 280, 299, 318, 333], "ζ = 1": [50, 52, 54, 60, 69, 72, 73, 88, 111, 115, 141, 151, 163, 169, 173, 178, 196, 231, 266, 270, 279, 299, 314, 336]}, "(0, 0, ζ)": {"ζ = 0": [0, 0, 0, 60, 61, 75, 91, 93, 98, 130, 146, 158, 158, 165, 175, 185, 189, 231, 257, 274, 282, 309, 309, 328], "ζ = 1/8*": [17, 21, 33, 61, 64, 74, 90, 92, 98, 130, 144, 156, 159, 163, 177, 184, 191, 230, 257, 274, 282, 308, 310, 329], "ζ = 1/4*": [32, 39, 58, 62, 72, 73, 86, 91, 98, 131, 141, 153, 155, 164, 177, 183, 193, 228, 258, 276, 284, 305, 311, 329], "ζ = 3/8*": [44, 52, 62, 68, 72, 79, 88, 93, 104, 131, 136, 144, 154, 165, 176, 182, 193, 226, 259, 278, 288, 301, 312, 330], "ζ = 1/2": [50, 52, 67, 68, 71, 78, 89, 92, 118, 128, 133, 139, 154, 166, 176, 183, 193, 225, 259, 278, 292, 297, 313, 330]}}, "density_of_states": {"bin_width_cm-1": 20, "percent_of_modes": [0, 1, 12, 12, 8, 2, 9, 10, 11, 5, 0, 4, 1, 8, 8, 4, 5]}, "mean_frequency_cm-1": 163, "mean_frequency_by_element_cm-1": {"Cu": 117, "Mn": 151, "Ge": 184, "Te": 114, "S": 255}, "debye_temperature_of_the_mean_frequency_K": 313, "widest_gap_cm-1": 29, "branch_groups": [{"branches": 17, "range_cm-1": [0, 196], "kinetic_energy_percent": {"Te": 34, "Cu": 33, "Mn": 15, "Ge": 10}}, {"branches": 1, "range_cm-1": [225, 232], "kinetic_energy_percent": {"Ge": 68, "Te": 25}}, {"branches": 6, "range_cm-1": [255, 336], "kinetic_energy_percent": {"S": 79}}], "zero_point_energy_meV_per_atom": 30.4, "vibrational_free_energy_meV_per_atom": {"50 K": 29, "100 K": 25, "200 K": 3, "298 K": -29, "600 K": -172, "1000 K": -419}, "vibrational_entropy_J_per_K_mol_atoms": {"50 K": 5.2, "100 K": 13.7, "200 K": 27.1, "298 K": 36.1, "600 K": 52.9, "1000 K": 65.6}, "isochoric_heat_capacity_J_per_K_mol_atoms": {"50 K": 8.7, "100 K": 16.1, "200 K": 21.8, "298 K": 23.4, "600 K": 24.5, "1000 K": 24.8}, "isochoric_specific_heat_at_298_K_J_per_g_K": 0.326, "mean_on_site_force_constant_N_per_m": {"Cu": 63, "Mn": 90, "Ge": 177, "Te": 123, "S": 135}, "rms_displacement_along_one_axis_at_298_K_Å": {"Cu": 0.131, "Mn": 0.12, "Ge": 0.096, "Te": 0.103, "S": 0.102}, "rms_displacement_along_one_axis_at_0_K_Å": {"Cu": 0.054, "Mn": 0.052, "Ge": 0.042, "Te": 0.039, "S": 0.052}, "rms_displacement_by_axis_at_298_K_Å": {"Cu": {"a": 0.128, "b": 0.13, "c": 0.13}, "Mn": {"a": 0.13, "b": 0.118, "c": 0.113}, "Ge": {"a": 0.094, "b": 0.097, "c": 0.099}, "Te": {"a": 0.106, "b": 0.104, "c": 0.102}, "S": {"a": 0.1, "b": 0.102, "c": 0.103}}}, "ground_state": {"method": "r²SCAN", "program": "dft", "energy_above_hull_meV_per_atom": 69, "magnetic_order": "antiferromagnetic"}, "notes_on_the_results": {"notes": ["For the interpolation, each force constant, apart from the dipoles' part, which is summed by Ewald's method, is shared among its pair's periodic images, with weights that fall as the seventh power of their distance, and the shares are then adjusted to meet Born and Huang's conditions of rotational invariance and zero stress. That leaves the modes at the superlattice's own wavevectors as they were calculated.", "The zone's boundary is listed only where a wave doubles the cell. The softest mode there has 45% of its kinetic energy on Te and 34% on Cu. Cu moves furthest.", "The forces are those of its calculated antiferromagnetic order at 0 K.", "The dispersion's lines are in the reciprocal axes of the conventional cell, and run from Γ up to the wave that doubles the primitive cell. A point with * is interpolated, which is least sure for the lowest branches, and can make a real mode imaginary, or an imaginary one real. At ζ = 0 the longitudinal modes have their shift for that direction. The moments make some equivalent directions unlike. Each line is only one of those, and its indices don't say which.", "The remaining notes are on the crystal's structure and ground state.", "Without a U, the gap in r²SCAN of a compound with moments on an open d shell can be several times too narrow."]}, "run_times": {"this_property": ["r²SCAN single point, 226 runs (spin-polarised): from 23 s (16 atoms, 180 k-points) to 8.8 min (32 atoms, 90 k-points) on 16 vCPUs, summing to 8.3 h.", "PBEsol+U single point, 4 runs (16 atoms, spin-polarised): from 14 s (18 k-points, light settings) to 42 s (32 k-points) on 4 vCPUs (Intel Xeon), summing to 1.9 min.", "PBEsol+U single point, 2 runs (16 atoms, spin-polarised): 17 s (144 k-points) and 43 s (126 k-points) on 16 vCPUs.", "PBEsol+U search for the lowest filling of the orbitals, 2 runs (16 atoms, 12 k-points, spin-polarised, light settings): 20 to 29 s each on 4 vCPUs (Intel Xeon).", "PBEsol+U relaxation (16 atoms, 60 k-points, spin-polarised, 6 steps): 55 s on 16 vCPUs (Intel Xeon).", "PBEsol+U single point with band energies, 2 runs (16 atoms, 126 k-points, spin-polarised): 17 s (bands at 22 k-points) and 2.2 min (bands at 226 k-points) on 16 vCPUs.", "PBEsol+U DFPT permittivity and Born charges with their ground state (16 atoms, 126 k-points, further k-points of its own for the field's response, spin-polarised): 6.0 min on 16 vCPUs (AMD EPYC).", "phonopy, phonon spectrum and thermal properties from given force constants (8 atoms): 3 s on 4 vCPUs (Intel Xeon).", "phonopy, phonon spectrum and thermal properties from given force constants (8 atoms): 16 s on 1 vCPU (Intel Xeon).", "phonopy, phonon density of states from given force constants (8 atoms): 7 s on 1 vCPU (Intel Xeon).", "phonopy, phonon dispersion from given force constants (8 atoms): 1 s on 1 vCPU (Intel Xeon).", "Together these used 136 vCPU-hours."]}}